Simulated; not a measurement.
{"formula": "Rb6Te2O9", "space_group": "C2/c", "property": "effective masses", "method": {"name": "r²SCAN without spin–orbit coupling or phonons, as the bare bands' conductivity masses, averaged over each edge's carriers at 300 K", "program": "The DFT code and BoltzTraP2 26.3.1"}, "notes": ["A carrier's mass is the harmonic mean over directions.", "The distance to the next band is the least at one k-point, among the states within 0.1 eV of the edge.", "A density-of-states mass gives the effective density of states at 300 K, and can lie under the conductivity mass where a band isn't parabolic.", "Values are capped at 50 mₑ. A heavier mass is only rough, and the interpolation's noise can make it far too light.", "The remaining notes are on the crystal's structure and ground state.", "The gap in r²SCAN is typically 20 to 30% too narrow, by our tests."], "caution": "Some of these results are doubtful; see the notes after them.", "values": {"electron_mass_mₑ": 0.84, "electron_masses_by_direction_mₑ": {"along b": 0.8, "at 18° from the normal to the bc plane": 0.83, "at 18° from c": 0.9}, "electron_density_of_states_mass_mₑ": 0.79, "effective_density_of_conduction_states_at_300_K_per_cm3": 1.8e+19, "conduction_bottom_at": "Γ", "distance_to_the_next_conduction_band_eV": 0.48, "hole_mass_mₑ": 26, "hole_masses_by_direction_mₑ": {"at 12° from the normal to the ab plane": 14, "along b": 39, "at 12° from a": "over 50"}, "hole_density_of_states_mass_mₑ": 12, "effective_density_of_valence_states_at_300_K_per_cm3": 1e+21, "valence_top_at": "Γ", "distance_to_the_next_valence_band_eV": 0.0}, "structure": {"cell": {"a": 12.056, "b": 12.694, "c": 11.035, "beta": 123.1}, "sites": [["Rb", "8f", 0.1275, 0.1502, 0.4752], ["Rb", "8f", 0.132, 0.3975, 0.0291], ["Rb", "8f", 0.2201, 0.3614, 0.7619], ["Te", "4e", 0, 0.3759, 0.25], ["Te", "4e", 0, 0.8965, 0.25], ["O", "4e", 0, 0.5247, 0.25], ["O", "8f", 0.0998, 0.3786, 0.4584], ["O", "8f", 0.1024, 0.0191, 0.7154], ["O", "8f", 0.1059, 0.1858, 0.9078], ["O", "8f", 0.132, 0.2926, 0.256]], "relaxed_in": "r²SCAN", "starting_structure": "a calculated one from the Materials Project"}, "ground_state": {"method": "r²SCAN", "program": "dft", "energy_above_hull_meV_per_atom": 0, "magnetic_order": "none"}, "notes_on_the_results": {"notes": ["Holes, whose edge lies at Γ: 14.5 mₑ at 12° from the normal to the ab plane, 39.3 along b and 52 at 12° from a, with a harmonic mean of 26.3. Their density-of-states mass, with all bands and valleys, is 11.6 mₑ. At the edge's own wavevector, the next band lies 0.14 eV lower. Among the states within 0.1 eV of the edge, that vertical distance falls to zero.", "The gap of these bands, 1.56 eV, is well under HSE06's with spin–orbit coupling, 2.77, so their edges may be other states than the real ones, or have other shapes."], "on_the_method": {"known_error": "We have no test on bands as narrow as its holes', whose masses depend strongly on the functional, and whose real carriers often hop as small polarons."}}, "run_times": {"this_property": ["r²SCAN single point with band energies, 5 runs (34 atoms, 18 k-points): from 17 s (bands at 24 k-points) to 84 s (bands at 320 k-points) on 16 vCPUs (AMD EPYC), summing to 4.5 min.", "BoltzTraP2, band interpolation and Boltzmann transport (34 atoms, 6 bands, 282 irreducible k-points): 3 s on 4 vCPUs (AMD EPYC).", "Together these used 72 vCPU-minutes."]}}